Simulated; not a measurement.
{"step": "O2* → 2 O*", "face": "Rh(211)", "about": "Part of a network of reactions for the thermal atomic layer deposition of Rh on itself. The slab was cut from the crystal at rev-vdW-DF2's lattice (a = 3.811 Å), and is 8.4 Å thick, with its lowest 50% of atoms held. It has (111) terraces three atoms wide, between (100) steps. In rev-vdW-DF2's tests of this slab with Cl, CO and an adatom, a finer k-mesh than the energies' moved an energy of adsorption by up to 0.02 eV (1.3%), a wider cell (where the site was the same) by 0.006 eV (0.4%), and more held layers by 0.03 eV (1.7%), where the percentages are of those energies' mean size. The clean slab has no moment in rev-vdW-DF2, but r²SCAN+rVV10 has a magnetic state that is 2 meV an atom lower, which isn't used.", "method": "Plane-wave PAW DFT in our DFT code. rev-vdW-DF2 made the structures and vibrations, from starts that learned potentials proposed, and r²SCAN+rVV10, optB88-vdW and RPBE are single points on those structures. optB88-vdW is close kin to rev-vdW-DF2, so their agreement shows little, and RPBE has no dispersion, so it binds large fragments too weakly. A star marks what is adsorbed. Each fragment is alone in its cell on a clean face, where a film that grows is crowded and rough. Energies are electronic, with no zero-point energy unless they say so. The slab is Rh72, with its lowest 36 atoms held, in a cell of 1.07 nm² by 22.5 Å, with a dipole correction. Its k-mesh is 2×2 shifted for structures and 3×3 for energies, which are extrapolated from a Gaussian smearing of 0.2 eV. Each energy had a search for lower electronic states. rev-vdW-DF2's also tested for a magnet, and the other methods have spin only where it found one. Wavenumbers are with the slab held still, so by the reduced mass the stretch of a bond to one of its atoms is too low, by up to about half where that atom is much the lighter. Reactants and products are each at their lowest found, and apart, from runs that aren't among those timed here. For a metal complex that any cycle doses, a whole silane, H2, O2, O3 and N2O, that is only among the forms in which it lands from the gas. Free molecules and solids were relaxed in rev-vdW-DF2 too, in cells and meshes of their own, and each method has one cutoff for them and the slab. Atoms count as bonded within 1.22 times the sum of their covalent radii plus 0.1 Å, and hollows of different stacking aren't told apart.", "search": "The learned potential PET-MAD began 18 scans and 40 guesses with the bonds half made, and refined the lowest, which it also tried at 24 other places. Another learned potential climbed from 32 copies of the lowest tops. DFT tried 3 of the lowest paths, and a lower one may exist. Moves between sites and conformers are taken to be faster than the step. One calculator jumped between all these structures, which is the likely cause of any warning on its trajectory's energy.", "known_errors": ["Against 15 barriers of small molecules on Ru, Rh, Ir and NiAl, derived from measurements (three are those of functionals that match molecular beams, one of them RPBE), the mean absolute error was 0.41 eV (46% of the mean size) in rev-vdW-DF2, 0.50 (55%) in r²SCAN+rVV10, 0.35 (39%) in optB88-vdW and 0.16 (18%) in RPBE. On average rev-vdW-DF2 put the 7 from the gas 0.56 eV (77%) too low, the 5 splittings on the surface 0.29 eV (31%) too low and the 3 recombinations 0.28 eV (22%) too high. In rev-vdW-DF2, 29 differences between them of over 0.2 eV (0.87 on average) were 58% off, and 86% had the right sign. So rev-vdW-DF2 missed our pass mark (0.2 eV and 25%, with differences under 50% off and 85% right in sign). RPBE met it. Trends between faces are barely tested. No measured case had a halogen, a precursor or a large ligand, or was on Mo or a silicide.", "A random 162 steps were searched again on PET-MAD alone, about three times as hard and from another seed. In rev-vdW-DF2 its top was over 0.1 eV lower (about 14% of a typical barrier) in 24, and that much higher in 11. Only 10 of the lower ones were converged saddles that lead to the products, and those were at most 0.5 eV lower.", "As a test of the program alone, VASP made r²SCAN+rVV10 single points on the same structures for 1099 steps of smaller fragments without spin. Its barriers differed from our DFT code's by a mean 0.004 eV (0.6% of their mean size), and by at most 0.03."], "outcome": "The top is a saddle that was converged on DFT's forces, with a negative curvature along its mode. DFT relaxations from its two sides gave the structures before and after it. Those could stop at 0.05 eV/Å, so either may be a shelf and no true minimum.", "top_above_the_reactants_eV": {"rev-vdW-DF2": 0.23, "r²SCAN+rVV10": 0.33, "optB88-vdW": 0.2, "RPBE": 0.22, "range": "0.13 eV, 53% of their mean size (0.13 eV without RPBE)"}, "top_above_the_free_molecule_eV": {"rev-vdW-DF2": -1.99, "r²SCAN+rVV10": -1.82, "optB88-vdW": -2.04, "RPBE": -1.42, "range": "0.62 eV, 34% of their mean size (0.22 eV without RPBE)", "signs": "agree"}, "reaction_energy_eV": {"rev-vdW-DF2": -2.45, "r²SCAN+rVV10": -2.6, "optB88-vdW": -2.46, "RPBE": -2.34, "range": "0.26 eV, 11% of their mean size (0.15 eV without RPBE)", "signs": "agree"}, "rates": {"about": "By transition-state theory, at kT/h over the highest in free energy of the top and the two sides, with no tunnelling, diffusion or count of equivalent paths. Where two fragments meet, a constant is per site, and is to be multiplied by both coverages. The adsorbate's atoms vibrate harmonically on a rigid slab, with imaginary modes and those under 50 cm⁻¹ raised to that, which understates the entropy of what is loosely bound.", "°C": [200, 300, 400], "forward": {"rev-vdW-DF2_zero_point_change_to_the_top_eV": -0.03, "rev-vdW-DF2_prefactor_over_the_top_at_300_°C_per_s": "8.1e+12", "log10_rate_constant_per_s": {"rev-vdW-DF2": [10.8, 11.2, 11.5], "r²SCAN+rVV10": [9.7, 10.3, 10.7], "optB88-vdW": [11.1, 11.4, 11.7], "RPBE": [10.9, 11.3, 11.6], "range": [1.4, 1.1, 1.0], "range_without_RPBE": [1.4, 1.1, 1.0]}}, "backward": {"rev-vdW-DF2_zero_point_change_to_the_top_eV": -0.03, "rev-vdW-DF2_prefactor_over_the_top_at_300_°C_per_s": "1.1e+13", "log10_rate_constant_per_s": {"rev-vdW-DF2": [-15.2, -10.3, -6.8], "r²SCAN+rVV10": [-18.0, -12.5, -8.7], "optB88-vdW": [-15.1, -10.1, -6.7], "RPBE": [-14.0, -9.2, -5.9], "range": [4.0, 3.3, 2.8], "range_without_RPBE": [2.9, 2.4, 2.0]}}, "from_the_gas": {"about": "Of an ideal gas that is trapped at every collision, and then either leaves or takes this step, on 15 sites a nm².", "collisions_per_site_and_s_at_10_Pa": [14000.0, 13000.0, 12000.0], "log10_chance_per_collision": {"rev-vdW-DF2": [0.0, 0.0, 0.0], "r²SCAN+rVV10": [0.0, 0.0, 0.0], "optB88-vdW": [0.0, 0.0, 0.0], "RPBE": [0.0, 0.0, 0.0], "range": [0.0, 0.0, 0.0], "range_without_RPBE": [0.0, 0.0, 0.0]}}}, "in_rev-vdW-DF2": {"apart": {"O2*": "O to 1 Rh (×2)", "O*": "O to 2 Rh"}, "along_the_path": {"before": {"eV_against_the_top_on_the_structures_mesh": -0.22, "parting_O1–O2_Å": 1.38, "bonded": "O to 1 Rh (×2)"}, "top": {"eV_against_the_top_on_the_structures_mesh": 0.0, "parting_O1–O2_Å": 1.72, "bonded": "O to 1 Rh (×2)"}, "after": {"eV_against_the_top_on_the_structures_mesh": -2.6, "parting_O1–O2_Å": 5.4, "bonded": "O to 2 Rh (×2)"}}, "at_the_top": {"bonds_to_the_slab_Å": {"O1–Rh(s)": [1.8], "O2–Rh(s)": [1.8]}, "bader_charge_e": -0.84, "bader_charges_e": {"O1": -0.42, "O2": -0.42}, "work_function_eV": {"clean": 5.15, "with_it": 5.71}, "d_band_centre_of_the_bonded_atoms_when_clean_eV": -1.59, "largest_move_of_a_slab_atom_Å": 0.12, "wavenumbers_cm-1": "390i 77 204 252 592 618", "structure_Å": "O1 0.00 0.00 1.79; O2 1.34 -1.09 1.79; Rh(s) -0.68 -0.05 0.12; Rh(s) 1.42 -1.76 0.12"}}, "doubts": ["Some of these results are doubtful; see the notes after them."], "notes_on_the_results": {"doubts": ["On PET-MAD the molecule broke as it landed in 7 of 40 tries, so it probably also has a faster way to split than this one."]}, "run_times": ["a search for a fragment's poses with the learned potential PET-MAD (74 atoms): 314 s on 16 vCPUs (Intel Xeon).", "a search for a step's saddles with the learned potential PET-MAD (74 atoms): 422 s on 16 vCPUs (AMD EPYC).", "rev-vdW-DF2 search for a saddle and its ends in our DFT code, with the learned potential PET-MAD choosing the steps (74 atoms): 4,237 s on 16 vCPUs (Intel Xeon).", "rev-vdW-DF2 relaxation of a slab in our DFT code (72 atoms): 34 s on 16 vCPUs (AMD EPYC).", "rev-vdW-DF2 single point on a slab in our DFT code, with a search for lower electronic states, 3 runs (72 to 74 atoms): 15 to 317 s each on 16 vCPUs (AMD EPYC).", "r²SCAN+rVV10 single point on a slab in our DFT code, with a search for lower electronic states, 2 runs (72 to 74 atoms): 139 to 163 s each on 16 vCPUs (AMD EPYC).", "optB88-vdW single point on a slab in our DFT code, with a search for lower electronic states, 2 runs (72 to 74 atoms): 33 to 114 s each on 16 vCPUs (AMD EPYC, Intel Xeon).", "RPBE single point on a slab in our DFT code, with a search for lower electronic states, 2 runs (72 to 74 atoms): 38 to 99 s each on 16 vCPUs (AMD EPYC, Intel Xeon).", "searches for saddles and their ends with a learned potential, and not DFT (74 atoms): 24 s on one shared H100.", "rev-vdW-DF2 force constants of an adsorbate by finite differences in our DFT code (74 atoms): 158 s on 16 vCPUs (AMD EPYC)."]}